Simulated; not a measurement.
{"formula": "KBr", "space_group": "Fm-3m", "property": "Seebeck coefficient against doping and temperature", "of": {"carriers": "electrons"}, "method": {"name": "Boltzmann equation at a constant relaxation time, on r²SCAN's bands with spin–orbit coupling and without rVV10", "program": "The DFT code and BoltzTraP2 26.3.1", "known_error": "In our only tests with gaps over 1 eV in r²SCAN, on three oxides and TiCoSb, whose gaps reach 2.2 eV, it fell short of all 14 measured coefficients, typically by a third."}, "notes": ["BoltzTraP2 interpolated the bands from 49 k-points that symmetry leaves distinct, and misses further points near the edges by about 1 meV.", "Each mass is that of one parabolic band with as many electrons and the same conductivity or Seebeck coefficient.", "While one sign of carrier conducts, the coefficient depends on how the relaxation time changes with energy, and not on its length. The second set of values has scattering in proportion to the density of states, which in doped crystals missed measurements by more, nearly always falling short, and sometimes had the wrong sign.", "The highest power factor is sought among the dopings of 10¹⁷ to 10²¹ per cm³ that give the coefficient the carriers' own sign, and leave the Fermi level within 0.5 eV of the gap.", "Doping only moves the Fermi level in the static crystal's bands, which is crude at 10²¹ per cm³. Phonon drag and polarons are left out, and whether the crystal can be so doped or so heated isn't calculated.", "The remaining notes are on the crystal's structure and ground state.", "The gap of a halide in r²SCAN+rVV10 is typically 25 to 35% too narrow, by our tests."], "caution": "Some of these results are doubtful; see the notes after them.", "values": {"net_doping_per_cm3": [1e+18, 1e+19, 1e+20, 1e+21], "seebeck_coefficient_microvolt_per_K": {"300 K": [-371, -183, -54, null], "600 K": [-461, -266, -102, null], "900 K": [-514, -318, -140, null]}, "seebeck_coefficient_with_scattering_by_density_of_states_microvolt_per_K": {"300 K": [-322, -142, -33, null], "600 K": [-412, -220, -68, null], "900 K": [-464, -269, -98, null]}, "conductivity_over_relaxation_time_1e18_per_ohm_m_s": {"300 K": [0.072, 0.71, 6.7, null], "600 K": [0.07, 0.7, 6.6, null], "900 K": [0.068, 0.68, 6.5, null]}, "fermi_level_above_the_conduction_band_bottom_eV": {"300 K": [-0.04, 0.03, 0.19, null], "600 K": [-0.15, -0.02, 0.18, null], "900 K": [-0.27, -0.08, 0.16, null]}, "conductivity_mass_in_electron_masses": {"300 K": [0.39, 0.39, 0.42, null], "600 K": [0.4, 0.41, 0.42, null], "900 K": [0.42, 0.42, 0.43, null]}, "seebeck_mass_in_electron_masses": {"300 K": [0.38, 0.39, 0.39, null], "600 K": [0.39, 0.39, 0.4, null], "900 K": [0.39, 0.39, 0.4, null]}, "highest_power_factor_over_relaxation_time_1e10_W_per_m_K2_s": {"300 K": 2.6, "600 K": 7.1, "900 K": 13}, "doping_at_that_power_factor_per_cm3": {"300 K": 2e+19, "600 K": 6e+19, "900 K": 1e+20}, "seebeck_coefficient_at_that_power_factor_microvolt_per_K": {"300 K": -130, "600 K": -132, "900 K": -135}, "gap_of_these_bands_eV": 5.0}, "structure": {"cell": {"a": 6.54}, "sites": [["K", "4a", 0, 0, 0], ["Br", "4b", 0.5, 0.5, 0.5]], "relaxed_in": "r²SCAN+rVV10", "starting_structure": "a measured one from the Crystallography Open Database"}, "ground_state": {"method": "r²SCAN+rVV10", "program": "dft", "energy_above_hull_meV_per_atom": 0, "magnetic_order": "none"}, "notes_on_the_results": {"notes": ["The bands have a gap of 5.00 eV, against a gap of 5.16 eV without spin–orbit coupling. Without spin–orbit coupling the ground state has a narrower gap, of 5.05 eV, but these bands' own was kept.", "Within 0.3 eV of their bottom, the conduction bands have minima at Γ (one valley).", "A null Seebeck coefficient at one doping is where the Fermi level would lie over 0.5 eV beyond the gap, which wasn't calculated.", "The remaining notes are on the crystal's structure and ground state.", "Learned potentials relaxed some other structures of this formula and put them higher, and DFT didn't calculate them, so one may still be lower."]}, "run_times": {"this_property": ["r²SCAN single point, 2 runs (2 atoms): 4 s (5×5×5 k-mesh) and 4 s (8×8×8 k-mesh) on 4 vCPUs (AMD EPYC).", "r²SCAN single point with band energies, 2 runs (2 atoms, 5×5×5 k-mesh): 3 s (bands at 2 k-points) and 4 s (bands at 47 k-points) on 4 vCPUs (AMD EPYC).", "r²SCAN+SOC single point with band energies, 3 runs (2 atoms, 5×5×5 k-mesh): from 5 s (bands at 34 k-points) to 7 s (bands at 29 k-points) on 4 vCPUs (AMD EPYC), summing to 18 s.", "BoltzTraP2, band interpolation and Boltzmann transport (2 atoms, 4 bands, 49 irreducible k-points): 5 s on 4 vCPUs (AMD EPYC).", "BoltzTraP2, band interpolation and search for valleys (2 atoms, 4 bands, 49 irreducible k-points): 3 s on 4 vCPUs (AMD EPYC).", "Together these used 2.7 vCPU-minutes."]}}